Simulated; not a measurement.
{"material": "Sr2N", "space_group": "R-3m (166)", "method": "Plane-wave PAW DFT in our DFT code, on a perfect, fully ordered crystal, which may really be disordered, or stable only at another pressure or temperature. The main method, r²SCAN, relaxed it at 0 K within its space group, and searched its primitive cell for a lower electronic or magnetic state. Its Fermi surface is in r²SCAN, PBEsol, LAK (the meta-GGA of Lebeda, Aschebrock and Kümmel), HSE06 and r²SCAN with spin–orbit coupling, all from that structure and any moments, with no further search. Spin–orbit coupling is left out unless it's named. The interpolated bands were cut into sheets at a row of energies, for a thermal mean at 295 K, and Chambers's formula was summed over the electrons' semiclassical orbits on them, without magnetic breakdown. Except in any section on phonons, the scattering isn't calculated. Every state is assumed to have either the same mean free path λ or the same relaxation time, whose size then cancels from the weak-field Hall coefficient. The Hall tensors for assumed scattering in r²SCAN, PBEsol, LAK, HSE06 and r²SCAN with spin–orbit coupling, at 295 and 0 K, and any bands' parts of them, come instead from further runs, in which our own code summed the weak-field limit of Chambers's formula over the sheets' triangles, with no orbits. Those sheets were cut at the usual accuracy.", "definitions": "The Hall tensor R is that of E = (R B) × J, and is negative for electrons. Its mean is a third of its trace. The Hall density is 1/|eR|, from that mean, and counts the carriers only for a single round pocket. ρλ is the resistivity times an equal path, and its mean is that of the mean conductivity. The Hall mobility is the size of the mean R over the mean resistivity, so in an anisotropic metal it mixes directions. It's left out where the anisotropy is extreme, or puts it above the mobility for every choice of axes. The ballistic conductance is per area of the named plane. x lies along a, y in the plane of a and b, and z at right angles to both.", "tests": "Our tests, as shares of a Hall tensor's largest component (or of 0.5e-10 m³/C, if that is more), for assumed scattering: in the main method, finer meshes and sheets moved about 4,000 metals' tensors at 0 K by a median 0.3%, about one in 100 by over 10%, and the worst by 56%. Our own sum over the triangles stands in for the orbits where the usual sheets failed, where ρλ differs over tenfold between directions, or where the tensors at 0 and 295 K lie very far apart. In PBEsol, VASP with BoltzTraP2 repeated 131 cells of up to 8 atoms within a median 2.5% for equal paths and 5% for equal times, though a tenth were over about 20% off, and the worst 73%. The finer settings moved the mean transverse magnetoresistance at 100 T nm by a median 0.3% of itself and up to 20%, where it's over 0.001%. HSE06's k-mesh is twice as coarse as the others', and neither it nor the phonons' meshes were tested.", "lab_check": "Our Hall coefficients missed their lab check, which was fixed beforehand for equal paths. In 15 nonmagnetic compounds at room temperature, two of them silicides and none an aluminide, the main method's differed from the measured ones by a median 59%, with one sign wrong, and 5 of 14 elements' signs were wrong too. For equal times the compounds' differed by 57%, with no sign wrong. With the phonons' own scattering they differed by 39%, with no sign wrong, in the 14 that gave a value. Most of the measurements are of films or were read off figures, and three doubtful ones were left out. Other studies of three of our worst misses, which we looked for only afterwards, differ from those used by up to tenfold and lie nearer to ours, so these figures may overstate our errors up to twofold.", "series": ["Crystals in R-3m with 1 N and 2 X in the primitive cell: Hall coefficients"], "doubts": ["Dispersion may matter to its structure, and was left out, so any weakly bound layers or chains may lie too far apart.", "Some of these results are doubtful; see the notes after them."], "with_the_phonons'_scattering": {"method": "The linearised Boltzmann equation was solved at 295 K, at each functional's own 0 K lattice and without spin–orbit coupling, with harmonic phonons and their couplings from density-functional perturbation theory. It leaves out thermal expansion, anharmonicity, defects and all other scattering. The mean free path is ρλ over the resistivity, averaged over three axes.", "by_method": {"r²SCAN": {"Hall_coefficient_1e-10_m3_C": {"field along a": -8.27, "field along c": -5.74, "mean": -7.42}, "resistivity_uohm_cm": {"along a": 5.69, "along c": 93.7, "mean": 8.29}, "mean_free_path_nm": 40.4, "Hall_mobility_cm2_V_s": 90.0, "cell_lengths_A": [3.835, 3.835, 21.034]}, "PBEsol": {"Hall_coefficient_1e-10_m3_C": {"field along a": -8.21, "field along c": -5.68, "mean": -7.37}, "resistivity_uohm_cm": {"along a": 6.35, "along c": 68.1, "mean": 9.1}, "mean_free_path_nm": 35.4, "Hall_mobility_cm2_V_s": 81.0, "cell_lengths_A": [3.791, 3.791, 20.657]}, "RPBE": {"Hall_coefficient_1e-10_m3_C": {"field along a": -8.89, "field along c": -6.08, "mean": -7.95}, "resistivity_uohm_cm": {"along a": 8.18, "along c": 109.0, "mean": 11.8}, "mean_free_path_nm": 29.3, "Hall_mobility_cm2_V_s": 67.0, "cell_lengths_A": [3.902, 3.902, 21.243]}}, "the_resistivity's_lab_check": "This method missed its lab check. At room temperature the main method differed from the measured phonon-limited resistivities of 10 compounds by a factor of 1.6 on average (7 too low). Studies of one compound can differ by 70%. It differed from 16 less certain values, most of which include defects' resistance, by a factor of 1.9 on average (15 too low)."}, "Hall_coefficient_at_295_K_for_assumed_scattering_1e-10_m3_C": {"r²SCAN": {"equal_mean_free_paths": {"field along a": -3.19, "field along c": -5.42, "mean": -3.94}, "equal_relaxation_times": {"field along a": -8.36, "field along c": -5.87, "mean": -7.53}}, "PBEsol": {"equal_mean_free_paths": {"field along a": -3.28, "field along c": -5.36, "mean": -3.97}, "equal_relaxation_times": {"field along a": -8.3, "field along c": -5.97, "mean": -7.52}}, "LAK": {"equal_mean_free_paths": {"field along a": -3.22, "field along c": -5.42, "mean": -3.95}, "equal_relaxation_times": {"field along a": -8.72, "field along c": -5.88, "mean": -7.77}}, "HSE06": {"equal_mean_free_paths": {"field along a": -3.11, "field along c": -5.47, "mean": -3.9}, "equal_relaxation_times": {"field along a": -7.69, "field along c": -5.74, "mean": -7.04}}, "r²SCAN with spin–orbit coupling": {"equal_mean_free_paths": {"field along a": -3.19, "field along c": -5.42, "mean": -3.94}, "equal_relaxation_times": {"field along a": -8.37, "field along c": -5.87, "mean": -7.53}}}, "its_mean_for_equal_paths": {"sign": "All 5 methods with a value have it negative, though they share that assumption.", "range_across_methods_1e-10_m3_C": 0.07, "as_percent_of_their_mean_size": 1.8}, "from_that_mean": {"r²SCAN": {"sign": "as of electrons", "Hall_density_1e22_per_cm3": 1.59, "Hall_density_per_atom": 0.472, "Hall_mobility_for_each_nm_of_path_cm2_V_s": 1.05}, "PBEsol": {"sign": "as of electrons", "Hall_density_1e22_per_cm3": 1.57, "Hall_density_per_atom": 0.468, "Hall_mobility_for_each_nm_of_path_cm2_V_s": 1.08}, "LAK": {"sign": "as of electrons", "Hall_density_1e22_per_cm3": 1.58, "Hall_density_per_atom": 0.47, "Hall_mobility_for_each_nm_of_path_cm2_V_s": 1.06}, "HSE06": {"sign": "as of electrons", "Hall_density_1e22_per_cm3": 1.6, "Hall_density_per_atom": 0.477, "Hall_mobility_for_each_nm_of_path_cm2_V_s": 1.03}, "r²SCAN with spin–orbit coupling": {"sign": "as of electrons", "Hall_density_1e22_per_cm3": 1.59, "Hall_density_per_atom": 0.472, "Hall_mobility_for_each_nm_of_path_cm2_V_s": 1.05}}, "by_band_in_r²SCAN_for_equal_paths": {"about": "The bands near the Fermi level, upwards in energy, but for those with next to no part. Two that a screw axis sticks together on a face of the zone count as one.", "bands": [{"percent_of_the_conductivity": 100.0, "part_of_the_mean_Hall_coefficient_1e-10_m3_C": -3.94}]}, "magnetoresistance": {"about": "The rise of the resistivity in a field, in % and to no finer than 0.001, for equal paths. It depends only on the field times the path. A mean is over fields and currents along x, y and z. These values have no lab check.", "transverse_mean": {"r²SCAN": {"100 T nm": 0.2, "1000 T nm": 15.0}, "PBEsol": {"100 T nm": 0.2, "1000 T nm": 16.0}, "LAK": {"100 T nm": 0.2, "1000 T nm": 16.0}, "HSE06": {"100 T nm": 0.19, "1000 T nm": 15.0}, "r²SCAN with spin–orbit coupling": {"100 T nm": 0.2, "1000 T nm": 15.0}}, "longitudinal_mean": {"r²SCAN": {"100 T nm": 0.16, "1000 T nm": 14.0}, "PBEsol": {"100 T nm": 0.17, "1000 T nm": 14.0}, "LAK": {"100 T nm": 0.17, "1000 T nm": 15.0}, "HSE06": {"100 T nm": 0.16, "1000 T nm": 14.0}, "r²SCAN with spin–orbit coupling": {"100 T nm": 0.16, "1000 T nm": 14.0}}, "in_r²SCAN_at_100_T_nm": {"field along x": {"current along x": 0.017, "current along y": 0.008, "current along z": 0.56}, "field along y": {"current along x": 0.008, "current along y": 0.017, "current along z": 0.56}, "field along z": {"current along x": 0.017, "current along y": 0.017, "current along z": 0.46}}}, "Fermi_surface": {"r²SCAN": {"rho_lambda_1e-16_ohm_m2": {"along a": 26.1, "along c": 281.0, "mean": 37.4}, "mean_speed_1e5_m_s": 5.2, "ballistic_conductance_1e15_S_m2": {"(0001)": 0.0733, "(10-10)": 0.249, "(11-20)": 0.25, "(10-11)": 0.247}}, "PBEsol": {"rho_lambda_1e-16_ohm_m2": {"along a": 26.2, "along c": 210.0, "mean": 36.9}, "mean_speed_1e5_m_s": 4.72, "ballistic_conductance_1e15_S_m2": {"(0001)": 0.0847, "(10-10)": 0.251, "(11-20)": 0.251, "(10-11)": 0.249}}, "LAK": {"rho_lambda_1e-16_ohm_m2": {"along a": 26.1, "along c": 291.0, "mean": 37.4}, "mean_speed_1e5_m_s": 5.33, "ballistic_conductance_1e15_S_m2": {"(0001)": 0.0717, "(10-10)": 0.249, "(11-20)": 0.251, "(10-11)": 0.247}}, "HSE06": {"rho_lambda_1e-16_ohm_m2": {"along a": 26.0, "along c": 364.0, "mean": 37.7}, "mean_speed_1e5_m_s": 6.04, "ballistic_conductance_1e15_S_m2": {"(0001)": 0.0641, "(10-10)": 0.248, "(11-20)": 0.25, "(10-11)": 0.246}}, "r²SCAN with spin–orbit coupling": {"rho_lambda_1e-16_ohm_m2": {"along a": 26.1, "along c": 281.0, "mean": 37.4}, "mean_speed_1e5_m_s": 5.2, "ballistic_conductance_1e15_S_m2": {"(0001)": 0.0732, "(10-10)": 0.249, "(11-20)": 0.25, "(10-11)": 0.247}}}, "at_0_K": {"Hall_coefficient_1e-10_m3_C": {"r²SCAN": {"equal_mean_free_paths": {"field along a": -3.18, "field along c": -5.42, "mean": -3.93}, "equal_relaxation_times": {"field along a": -8.37, "field along c": -5.88, "mean": -7.54}}}, "largest_change_of_a_component_with_finer_meshes_and_sheets_in_r²SCAN": {"equal_mean_free_paths": {"1e-10_m3_C": 0.007, "percent_of_the_largest_component": 0.1}, "equal_relaxation_times": {"1e-10_m3_C": 0.013, "percent_of_the_largest_component": 0.2}}}, "copper_calculated_likewise": {"Hall_coefficient_at_295_K_1e-10_m3_C": {"with_the_phonons'_scattering": {"r²SCAN": -0.399, "PBEsol": -0.389, "RPBE": -0.477}, "equal_mean_free_paths": {"r²SCAN": -0.357, "PBEsol": -0.358, "LAK": -0.35, "HSE06": -0.375}, "equal_relaxation_times": {"r²SCAN": -0.452, "PBEsol": -0.453, "LAK": -0.444, "HSE06": -0.472}}, "transverse_magnetoresistance_at_100_T_nm_percent": {"r²SCAN": 0.027, "PBEsol": 0.027, "LAK": 0.027, "HSE06": 0.028}}, "structure_in_r²SCAN": {"conventional_cell": {"lengths_A": [3.8355, 3.8355, 21.0342], "angles_deg": [90.0, 90.0, 120.0]}, "primitive_vectors_A": [[1.9177, 1.1072, 7.0114], [-1.9177, 1.1072, 7.0114], [0.0, -2.2144, 7.0114]], "fractional_sites": [["Sr", 0.2685, 0.2685, 0.2685], ["Sr", 0.7315, 0.7315, 0.7315], ["N", 0.0, 0.0, 0.0]]}, "notes_on_the_results": {"doubts": ["In r²SCAN its ρλ differs 11-fold between directions, so a polycrystal's Hall coefficient can lie far from this mean."]}, "run_times": ["r²SCAN relaxation of the crystal, with a search for lower electronic states, in our DFT code (3 atoms): 166 s on 32 vCPUs (AMD EPYC 9755).", "r²SCAN Fermi sheets at 295 K, with their orbits in a magnetic field, in our DFT code (3 atoms): 16 s on 16 vCPUs (AMD EPYC).", "r²SCAN Fermi sheets at 0 K, with their orbits in a magnetic field, in our DFT code, 2 runs (3 atoms): 23 to 28 s each on 16 vCPUs (AMD EPYC, Intel Xeon).", "PBEsol Fermi sheets at 295 K, with their orbits in a magnetic field, in our DFT code (3 atoms): 11 s on 16 vCPUs (AMD EPYC).", "LAK Fermi sheets at 295 K, with their orbits in a magnetic field, in our DFT code (3 atoms): 39 s on 16 vCPUs (Intel Xeon).", "HSE06 Fermi sheets at 295 K, with their orbits in a magnetic field, in our DFT code (3 atoms): 54 s on 16 vCPUs (AMD EPYC).", "r²SCAN with spin–orbit coupling Fermi sheets at 295 K, with their orbits in a magnetic field, in our DFT code (3 atoms): 45 s on 16 vCPUs (Intel Xeon).", "r²SCAN phonons and their Hall coefficient, in our DFT code (3 atoms): 522 s on 32 vCPUs (AMD EPYC).", "PBEsol relaxation of the crystal, with a search for lower electronic states, in our DFT code (3 atoms): 54 s on 32 vCPUs (AMD EPYC).", "PBEsol phonons and their Hall coefficient, in our DFT code (3 atoms): 218 s on 32 vCPUs (AMD EPYC).", "RPBE relaxation of the crystal, with a search for lower electronic states, in our DFT code (3 atoms): 98 s on 32 vCPUs (Intel Xeon).", "RPBE phonons and their Hall coefficient, in our DFT code (3 atoms): 693 s on 32 vCPUs (Intel Xeon).", "r²SCAN Fermi sheets at 295 K, for the sum over their triangles, in our DFT code (3 atoms): 71 s on 16 vCPUs (AMD EPYC).", "PBEsol Fermi sheets at 295 K, for the sum over their triangles, in our DFT code (3 atoms): 15 s on 16 vCPUs (AMD EPYC).", "LAK Fermi sheets at 295 K, for the sum over their triangles, in our DFT code (3 atoms): 65 s on 16 vCPUs (Intel Xeon).", "HSE06 Fermi sheets at 295 K, for the sum over their triangles, in our DFT code (3 atoms): 97 s on 16 vCPUs (AMD EPYC).", "r²SCAN with spin–orbit coupling Fermi sheets at 295 K, for the sum over their triangles, in our DFT code (3 atoms): 195 s on 16 vCPUs (Intel Xeon).", "r²SCAN Fermi sheets at 0 K, for the sum over their triangles, in our DFT code (3 atoms): 53 s on 16 vCPUs (AMD EPYC)."]}